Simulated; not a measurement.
{"material": "amorphous Hf₆₅Si₂₂Y₁₃ oxide", "family": "amorphous high-κ oxides", "design": {"base": "Hf", "second": "Si", "second_percent": 22, "third": "Y", "third_percent": 13, "fourth": null, "fourth_percent": 0, "nitrogen": 0}, "nominal_atomic_percent": {"Hf": 22.15, "O": 65.93, "Si": 7.5, "Y": 4.43}, "method": "One cell of this glass, which learned potentials quenched from the melt and DFT then relaxed. One cell's values scatter about the glass's. Springs kept the hot anions from pairing. So fast a quench leaves more disorder than a real glass has, and the composition may really crystallise or unmix. VASP then calculated the cells in r²SCAN+rVV10 at one k-point, without spin. A cell counts as relaxed if no force is over 0.15 eV/Å. A learned potential proposes how the ions follow a strain or a field, and directions in which it slides are pinned. That can leave one cell's modulus a fifth too high. The moduli are Voigt's averages, an upper bound. Neighbours are counted within 1.32 times the cation's usual distance to its three nearest anions, and their means are over the cations. The mean bond length averages each kind of bond's median. The formation energy is from the elements' crystals and molecules, whose runs had their own cutoff and k-meshes, with no correction. The electrons' responses are plain r²SCAN's. The spectrum is of independent electrons on a finer mesh, with the empty bands raised by HSE06's shift. Tauc's line is fitted where α is 30,000 to 200,000 per cm, and no gap is given where it ends well below the cells' lowest transitions. The index is at 633 nm, from ε∞ in a finite field, with that spectrum's dispersion.", "check_against_measurements": {"summary": "Against measurements on dense films and bulk glasses of oxides and oxynitrides, this method's mean error, and its root-mean-square error in a change, were: density 1% low and 5% (45 cases); Young's modulus 18% low and 21% (29 cases); index 1% high and 3% (34 cases); dielectric constant κ 3% low and 37% (76 cases); Tauc gap 13% low and 23% (31 cases, and 1 with no value). Over amorphous materials of all sorts, they were 1% high and 2% for 50 bond lengths, and 1% high and 13% for 53 coordination numbers. No formation energy or thermal conductivity was compared.", "properties": {"density": {"bar": "met", "least_change_taken_as_resolved": "12%"}, "Young's modulus": {"bar": "missed, with an error in a change of 21% (23% among films), against a bar of 11% and 64% for predicting no change", "least_change_taken_as_resolved": "26%"}, "refractive index": {"bar": "missed, with an error in a change of 4.1% among films, against a bar of 3.5% and 19% for predicting no change", "least_change_taken_as_resolved": "7%"}, "dielectric constant κ": {"bar": "missed, with an error in a change of 37% (45% among films), against a bar of 15% and 90% for predicting no change", "least_change_taken_as_resolved": "57%"}, "Tauc gap": {"bar": "missed, with an error in a change of 23%, against a bar of 9% and 39% for predicting no change", "least_change_taken_as_resolved": "26%"}, "mean bond length": {"bar": "missed, with an error in a change of 2.7% among films, against a bar of 2% and 22% for predicting no change", "least_change_taken_as_resolved": "4%"}, "mean coordination number": {"bar": "missed, with an error in a change of 13% (15% among films), against a bar of 10% and 69% for predicting no change", "least_change_taken_as_resolved": "17%"}}}, "atoms_in_the_cell": {"Hf": 22, "O": 66, "Si": 8, "Y": 4}, "density_g_per_cm3": 7.141, "youngs_modulus_gpa": 122.583, "mean_coordination": 5.676, "mean_bond_length_angstrom": 2.04, "formation_energy_ev_per_atom": -3.553, "static_dielectric_constant": 13.089, "refractive_index": 1.925, "tauc_gap_ev": 5.693, "bulk_modulus_gpa": 99.337, "shear_modulus_gpa": 47.354, "electronic_dielectric_constant": 3.613, "hse06_gap_between_levels_at_gamma_ev": 5.677, "failures": [], "structure_from_the_learned_potential": {"cubic_cell_side_angstrom": 10.922, "positions_angstrom": {"Hf": [[4.277, 1.641, 10.215], [0.626, 3.102, 10.187], [0.223, 8.879, 3.179], [9.403, 3.885, 2.335], [4.305, 0.457, 7.272], [7.9, 4.844, 10.638], [5.643, 7.394, 1.169], [2.697, 9.112, 0.681], [1.993, 7.73, 5.58], [5.785, 4.011, 2.757], [10.224, 9.152, 9.514], [8.394, 9.213, 1.428], [8.327, 0.934, 7.698], [10.775, 6.179, 8.347], [7.301, 6.694, 4.103], [9.447, 9.226, 6.23], [3.465, 4.854, 10.905], [6.67, 9.497, 9.28], [7.953, 1.718, 0.348], [5.881, 3.37, 8.178], [5.406, 10.725, 1.788], [0.26, 6.338, 1.132]], "O": [[5.66, 7.159, 5.725], [1.167, 10.341, 2.068], [7.893, 0.458, 9.661], [3.329, 5.935, 5.344], [7.474, 0.106, 1.745], [3.885, 6.638, 0.726], [9.066, 1.946, 2.136], [1.394, 1.822, 3.767], [5.9, 4.945, 4.662], [1.522, 7.848, 1.667], [0.447, 9.155, 5.33], [9.727, 5.243, 6.694], [6.096, 10.767, 3.876], [8.591, 5.253, 3.699], [2.669, 2.808, 10.753], [6.484, 1.59, 7.372], [3.397, 5.949, 9.054], [0.877, 4.457, 8.651], [9.445, 9.937, 3.275], [9.22, 2.734, 7.65], [5.996, 5.98, 2.537], [9.933, 7.896, 1.896], [7.163, 8.11, 2.638], [9.073, 5.164, 8.986], [5.068, 10.897, 9.175], [4.322, 8.998, 1.898], [8.751, 0.186, 5.845], [6.637, 6.284, 10.789], [0.048, 7.267, 10.087], [9.315, 5.511, 0.945], [8.074, 9.636, 7.814], [7.303, 3.114, 9.682], [4.74, 4.698, 7.004], [4.018, 2.25, 8.198], [7.329, 3.728, 1.451], [3.504, 0.239, 0.63], [3.619, 8.774, 4.982], [6.336, 9.28, 0.407], [6.393, 2.383, 3.922], [0.453, 1.379, 6.184], [0.937, 7.076, 4.051], [8.585, 7.783, 5.197], [5.838, 1.506, 0.543], [1.012, 10.011, 10.488], [4.03, 3.901, 1.884], [1.209, 6.373, 6.833], [0.957, 1.754, 8.799], [7.24, 4.494, 7.229], [10.2, 8.069, 7.771], [5.445, 9.723, 6.752], [9.752, 10.614, 0.477], [1.269, 3.792, 5.551], [5.482, 7.894, 8.989], [3.6, 7.859, 7.267], [0.701, 1.592, 0.771], [8.483, 8.659, 10.31], [4.305, 1.217, 2.91], [4.405, 1.379, 5.524], [4.902, 3.757, 9.982], [3.067, 8.497, 9.791], [10.017, 3.006, 4.387], [9.618, 3.139, 10.917], [10.522, 10.648, 7.971], [0.235, 4.822, 2.586], [1.415, 4.932, 0.206], [2.361, 10.907, 7.415]], "Si": [[4.875, 5.632, 5.685], [8.775, 4.279, 7.579], [3.914, 7.49, 8.877], [5.274, 1.207, 4.218], [4.694, 8.471, 6.142], [0.551, 2.435, 4.957], [0.902, 0.698, 7.584], [0.379, 0.04, 0.757]], "Y": [[2.511, 4.551, 7.182], [8.288, 0.824, 3.79], [10.738, 5.305, 4.78], [2.514, 2.062, 2.055]]}}, "structure_relaxed_by_dft": {"cubic_cell_side_angstrom": 10.896, "positions_angstrom": {"Hf": [[4.265, 1.641, 10.199], [0.622, 3.111, 10.162], [0.233, 8.871, 3.177], [9.392, 3.858, 2.316], [4.317, 0.451, 7.263], [7.879, 4.835, 10.613], [5.616, 7.383, 1.181], [2.694, 9.089, 0.675], [2.0, 7.704, 5.558], [5.767, 3.984, 2.731], [10.195, 9.131, 9.505], [8.373, 9.193, 1.449], [8.313, 0.924, 7.688], [10.75, 6.174, 8.321], [7.281, 6.657, 4.091], [9.428, 9.19, 6.214], [3.449, 4.857, 10.868], [6.676, 9.467, 9.282], [7.924, 1.709, 0.355], [5.861, 3.36, 8.152], [5.385, 10.71, 1.798], [0.254, 6.328, 1.141]], "O": [[5.655, 7.129, 5.702], [1.172, 10.328, 2.057], [7.866, 0.439, 9.646], [3.316, 5.913, 5.305], [7.445, 0.112, 1.755], [3.845, 6.648, 0.726], [9.058, 1.919, 2.116], [1.374, 1.798, 3.755], [5.881, 4.91, 4.637], [1.508, 7.846, 1.669], [0.445, 9.131, 5.317], [9.712, 5.233, 6.676], [6.065, 10.746, 3.881], [8.583, 5.23, 3.684], [2.658, 2.818, 10.714], [6.463, 1.571, 7.354], [3.387, 5.935, 9.026], [0.881, 4.457, 8.633], [9.424, 9.929, 3.257], [9.208, 2.723, 7.629], [5.985, 5.948, 2.524], [9.903, 7.872, 1.911], [7.14, 8.084, 2.642], [9.049, 5.157, 8.963], [5.066, 10.877, 9.164], [4.309, 8.985, 1.903], [8.73, 0.175, 5.84], [6.603, 6.267, 10.768], [0.043, 7.247, 10.077], [9.292, 5.501, 0.945], [8.069, 9.601, 7.805], [7.296, 3.099, 9.643], [4.72, 4.684, 6.983], [4.0, 2.247, 8.18], [7.322, 3.707, 1.44], [3.494, 0.243, 0.638], [3.621, 8.754, 4.943], [6.314, 9.265, 0.426], [6.396, 2.384, 3.923], [0.45, 1.347, 6.169], [0.931, 7.057, 4.026], [8.59, 7.74, 5.168], [5.818, 1.522, 0.56], [1.015, 9.995, 10.452], [4.005, 3.912, 1.871], [1.21, 6.357, 6.807], [0.97, 1.758, 8.773], [7.22, 4.482, 7.198], [10.192, 8.058, 7.755], [5.45, 9.702, 6.718], [9.728, 10.582, 0.469], [1.244, 3.772, 5.534], [5.474, 7.874, 8.971], [3.6, 7.837, 7.228], [0.697, 1.605, 0.762], [8.454, 8.623, 10.3], [4.298, 1.262, 2.91], [4.384, 1.412, 5.525], [4.901, 3.754, 9.964], [3.05, 8.488, 9.744], [9.968, 2.965, 4.375], [9.587, 3.145, 0.001], [10.494, 10.628, 7.972], [0.256, 4.783, 2.574], [1.4, 4.922, 0.205], [2.367, 10.861, 7.406]], "Si": [[4.86, 5.608, 5.657], [8.755, 4.269, 7.556], [3.907, 7.474, 8.843], [5.259, 1.223, 4.224], [4.696, 8.453, 6.104], [0.53, 2.41, 4.947], [0.909, 0.687, 7.575], [0.381, 0.051, 0.75]], "Y": [[2.496, 4.509, 7.16], [8.277, 0.843, 3.801], [10.702, 5.301, 4.756], [2.497, 2.091, 2.059]]}}, "run_times": ["melt and quench on the learned potential PET-MAD-S 1.6 (with VASP's single points, to correct its pressure), 6 runs (97 to 102 atoms): 7,162 to 8,321 s each on 4 vCPUs (AMD EPYC).", "r²SCAN+rVV10 relaxation in VASP, 6 runs (97 to 102 atoms): 331 to 1,565 s each on 16 vCPUs (AMD EPYC, Intel Xeon).", "r²SCAN response to a field in VASP, 4 runs (97 to 102 atoms): 1,129 to 1,805 s each on 16 vCPUs (AMD EPYC, Intel Xeon).", "r²SCAN+rVV10 force constants in VASP, 4 runs (97 to 102 atoms): 681 to 1,827 s each on 16 vCPUs (AMD EPYC, Intel Xeon).", "r²SCAN+rVV10 elastic constants in VASP, 6 runs (97 to 102 atoms): 759 to 1,452 s each on 16 vCPUs (AMD EPYC, Intel Xeon).", "HSE06 levels in VASP, 4 runs (97 to 102 atoms): 171 to 609 s each on 16 vCPUs (AMD EPYC).", "r²SCAN optical spectrum in VASP, 4 runs (97 to 102 atoms): 573 to 972 s each on 16 vCPUs (AMD EPYC, Intel Xeon)."]}